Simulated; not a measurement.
{"formula": "BaSr3Bi2O", "space_group": "I4mm", "property": "surface energy and band edges", "of": {"face": "(1 1 0)", "termination": "half a plane of Sr, with BaSrBi2O at 1.78 Å beneath it as cut"}, "method": {"name": "r²SCAN+rVV10 on a slab, with HSE06 for the band edges that are marked so", "program": "dft", "known_error": "In our tests on ten faces, ionisation energies were on average 0.4 eV off in HSE06 and 0.8 in r²SCAN, and up to 1.1 and 1.7 too low (MgO), and seven faces' affinities 0.3 and 0.4 eV off on average, and up to 0.9 and 1.2; the surface energy is untested."}, "notes": ["The cut leaves half of one plane on each side, and a face that ends in a whole plane can have very different values.", "The cut breaks 9.4 Sr–Bi (3.47 to 3.59 Å), 3.1 Ba–Bi (3.63 Å) and 3.1 Sr–O (2.53 Å) bonds per nm², for the two new faces together.", "The slab is bare and stoichiometric. A learned potential (PET-OMat) chose its cut and starting positions, from which r²SCAN+rVV10 relaxed it, with its middle held. A reconstruction may have been missed.", "The remaining notes are on the crystal's structure and ground state.", "The ground state's two gaps alone don't show whether spin–orbit coupling has inverted the bands.", "Without spin–orbit coupling, the gap in r²SCAN+rVV10 of a compound of Pb, Bi or Po can be far wider than the real one, as it is in PbTe and Bi₂Te₃.", "With spin–orbit coupling a gap in r²SCAN+rVV10 is usually too narrow, unless the bands are inverted, so it needn't be nearer the real one than the gap without."], "caution": "Some of these results are doubtful; see the notes after them.", "values": {"surface_energy_J_per_m2": 0.72, "ionisation_energy_eV": 2.51, "electron_affinity_eV": 1.47, "ionisation_energy_hse06_eV": 2.57, "electron_affinity_hse06_eV": 1.31, "gap_at_face_eV": 1.04, "tensile_surface_stress_averaged_over_directions_N_per_m": 0.3, "outer_atoms_move_out_from_slab_middle_A": {"Sr": -0.3}}, "structure": {"cell": {"a": 5.041, "c": 17.966}, "sites": [["Ba", "2a", 0, 0, 0], ["Sr", "2a", 0, 0, 0.3346], ["Sr", "4b", 0, 0.5, 0.1768], ["Bi", "2a", 0, 0, 0.5391], ["Bi", "2a", 0, 0, 0.8094], ["O", "2a", 0, 0, 0.1913]], "relaxed_in": "r²SCAN+rVV10", "starting_structure": "a calculated one, made by putting other elements into a structure from the Materials Project or the Crystallography Open Database and relaxing it with the learned potential PET-OMat", "slab": {"atoms": 42, "thickness_A": 21.4, "surface_cell": {"a": 7.13, "b": 9.66, "gamma": 111.6}}}, "ground_state": {"method": "r²SCAN+rVV10", "program": "dft", "energy_above_hull_meV_per_atom": 0, "magnetic_order": "none"}, "notes_on_the_results": {"notes": ["The values leave out spin–orbit coupling, which takes the crystal's gap from 1.04 to 0.52 eV, and can move both band edges. If it inverts the bands, the real face may have states that cross the gap."]}, "run_times": {"this_property": ["The learned potential PET-OMat, first guess at the structure, which DFT may not use (7 atoms): 10 s on 4 vCPUs (AMD EPYC).", "The learned potential PET-OMat, screening and relaxations of candidate slabs, 4 runs (at most 128 atoms): from 33 s (1 face) to 2.4 min (13 faces) on 16 vCPUs, summing to 4.4 min.", "r²SCAN+rVV10 single point, 9 runs: from 8 s (7 atoms, 48 k-points) to 3.4 min (21 atoms, 121 k-points, cell with vacuum) on 4 vCPUs, summing to 7.6 min.", "r²SCAN+rVV10 single point, 5 runs: from 19 s (7 atoms, 968 k-points) to 4.1 min (56 atoms, 33 k-points, cell with vacuum) on 16 vCPUs (AMD EPYC), summing to 10 min.", "r²SCAN+rVV10 relaxation in a fixed cell, 12 runs (cell with vacuum): from 28 s (28 atoms, 6 k-points, 5 steps) to 15 min (112 atoms, 8 k-points, 9 steps) on 16 vCPUs, summing to 39 min.", "r²SCAN+rVV10 single point, 20 runs: from 6 s (14 atoms, 44 k-points) to 15 min (112 atoms, 18 k-points, cell with vacuum) on 16 vCPUs, summing to 62 min.", "r²SCAN+rVV10 single point, 4 runs: from 46 s (21 atoms, 8 k-points, cell with vacuum) to 73 s (28 atoms, 4 k-points, cell with vacuum) on 4 vCPUs (Intel Xeon), summing to 4.2 min.", "r²SCAN+rVV10 single point with band energies, 5 runs (cell with vacuum): from 62 s (42 atoms, 9 k-points, bands at 17 k-points) to 16 min (112 atoms, 18 k-points, bands at 10 k-points) on 16 vCPUs, summing to 31 min.", "HSE06 single point (7 atoms, 64 k-points): 14 s on 16 vCPUs (AMD EPYC).", "r²SCAN+rVV10 single point with band energies, 2 runs (7 atoms, bands at 1 k-point): 5 s (32 k-points) and 10 s (64 k-points) on 4 vCPUs.", "HSE06 single point, 5 runs (cell with vacuum): from 1.8 min (21 atoms, 8 k-points) to 15 min (70 atoms, 4 k-points) on 16 vCPUs, summing to 26 min.", "Together these used 47 vCPU-hours.", "These runs were for 6 cuts of its faces together."]}}